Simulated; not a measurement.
{"formula": "InGeNbO6", "space_group": "P4_2nm", "property": "electronic permittivity and Born charges", "method": {"name": "HSE06 perturbation theory, with the ions held, on the structure from r²SCAN", "program": "dft", "known_error": "In our tests of HSE06 on 19 crystals without moments, the electronic permittivity was typically 2% from the measured one, and at worst 35% too low."}, "notes": ["The indices and the reflectance, at normal incidence, hold well below the gap and above the vibrations, and the polarisability is by Clausius and Mossotti's relation. A single permittivity is a mean over directions, and the single index and the reflectance follow from the mean electronic permittivity. The principal indices are listed lowest first, and the birefringence is their spread.", "Tensors have x along a and y in the plane of a and b, and a Born tensor is that of the atom at its site's listed position, with a row for each direction of the field. An element's sites are numbered in the structure's order.", "The structure's stability wasn't tested in HSE06.", "The remaining notes are on the crystal's structure and ground state.", "The gap in r²SCAN is typically 20 to 30% too narrow, by our tests."], "structure": {"cell": {"a": 4.687, "c": 9.209}, "sites": [["In", "2a", 0, 0, 0], ["Ge", "2a", 0, 0, 0.3312], ["Nb", "2a", 0, 0, 0.6699], ["O", "4c", 0.1794, 0.1794, 0.4915], ["O", "4c", 0.1988, 0.1988, 0.1831], ["O", "4c", 0.2131, 0.2131, 0.8165]], "relaxed_in": "r²SCAN", "starting_structure": "a calculated one from the Alexandria database"}, "values": {"electronic_permittivity": 4.53, "refractive_index": 2.13, "principal_refractive_indices": [2.1, 2.1, 2.187], "birefringence": 0.087, "reflectance_below_the_gap": 0.13, "electronic_polarisability_Å3_per_formula_unit": 13.1, "electronic_permittivity_tensor": [[4.41, 0, 0], [0, 4.41, 0], [0, 0, 4.78]], "born_charges_e": [{"site": "In", "mean": 3.61, "tensor": [[3.48, -0.37, 0], [-0.37, 3.48, 0], [0, 0, 3.88]]}, {"site": "Ge", "mean": 4.78, "tensor": [[4.72, -0.62, 0], [-0.62, 4.72, 0], [0, 0, 4.91]]}, {"site": "Nb", "mean": 6.84, "tensor": [[6.65, -0.7, 0], [-0.7, 6.65, 0], [0, 0, 7.21]]}, {"site": "O1", "mean": -2.46, "tensor": [[-2.06, -0.71, 0.5], [-0.71, -2.06, 0.5], [0.41, 0.41, -3.24]]}, {"site": "O2", "mean": -2.61, "tensor": [[-2.96, -1.53, 0.2], [-1.53, -2.96, 0.2], [0.09, 0.09, -1.91]]}, {"site": "O3", "mean": -2.55, "tensor": [[-2.4, -1.08, -0.77], [-1.08, -2.4, -0.77], [-0.8, -0.8, -2.85]]}]}, "ground_state": {"method": "r²SCAN", "program": "dft", "energy_above_hull_meV_per_atom": 67, "magnetic_order": "none"}, "run_times": {"this_property": ["HSE06 single point (18 atoms, 32 k-points): 25 s on 16 vCPUs (Intel Xeon).", "HSE06 DFPT permittivity and Born charges with their ground state (18 atoms, 32 k-points, further k-points of its own for the field's response): 41 s on 16 vCPUs (AMD EPYC).", "Together these used 18 vCPU-minutes."]}}